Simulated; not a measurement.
{"formula": "BaIrSi", "space_group": "P4/nmm", "property": "surface energy and work function", "of": {"face": "(0 0 1)", "termination": "Ba, with Si at 1.67 Å beneath it as cut"}, "method": {"name": "r²SCAN+rVV10 on a slab", "program": "dft", "known_error": "In our r²SCAN tests on four faces of Fe and Ni, work functions were 0.25 to 1.0 eV too low, and Fe's mean surface energy matched measurement; other magnets' are untested."}, "notes": ["The slab was started in the crystal's magnetic order, and no other was tried at the face.", "The surface stress is rough: in our test on one face of a metal, it went from 0.8 to 1.9 N/m with the mesh and the thickness.", "Layers, chains or molecules can stay where the learned potential left them, with forces under the limit, so the outer atoms' moves are unsure.", "The cut breaks no bond between nearest neighbours.", "The slab is bare and stoichiometric. A learned potential (PET-OMat) chose its cut and starting positions, from which r²SCAN+rVV10 relaxed it. A reconstruction may have been missed, and no other thickness was tried.", "The values leave out spin–orbit coupling."], "caution": "Some of these results are doubtful; see the notes after them.", "values": {"surface_energy_J_per_m2": 0.32, "cleavage_energy_meV_per_A2": 39.7, "work_function_eV": 2.68, "tensile_surface_stress_averaged_over_directions_N_per_m": 0.0, "outer_atoms_move_out_from_slab_middle_A": {"Ba": -0.08}}, "structure": {"origin_choice": 2, "cell": {"a": 4.111, "c": 9.796}, "sites": [["Ba", "2c", 0.25, 0.25, 0.2937], ["Ir", "2a", 0.75, 0.25, 0], ["Si", "2c", 0.25, 0.25, 0.8767]], "relaxed_in": "r²SCAN+rVV10", "starting_structure": "a calculated one from the Open Quantum Materials Database", "slab": {"atoms": 12, "thickness_A": 19.6, "surface_cell": {"a": 4.11, "b": 4.11, "gamma": 90.0}}}, "ground_state": {"method": "r²SCAN+rVV10", "program": "dft", "energy_above_hull_meV_per_atom": 0, "magnetic_order": "ferromagnetic", "kind_of_order_is_decided_in_this_method": false}, "notes_on_the_results": {"notes": ["Those differ slightly, which adds to the error of any difference between the runs, and can by itself fail a check.", "The remaining notes are on the crystal's structure and ground state.", "The magnetic order is undecided, since a rougher run with opposed spins, which are slight within the atomic spheres, ended near or below parallel spins and wasn't followed up. DFT often gives a metal weak moments that the real one lacks, so this one's may not be real.", "The moments vanish in a run with spin–orbit coupling, so the magnetic order that is given may exist only without it."]}, "run_times": {"this_property": ["The learned potential PET-OMat, first guess at the structure, which DFT may not use (6 atoms): 8 s on 4 vCPUs (AMD EPYC).", "The learned potential PET-OMat, screening and relaxations of candidate slabs (at most 96 atoms, 13 faces): 95 s on 16 vCPUs (Intel Xeon).", "r²SCAN+rVV10 relaxation in a fixed cell (12 atoms, 81 k-points, spin-polarised, cell with vacuum, 5 steps): 24 s on 16 vCPUs (AMD EPYC).", "r²SCAN+rVV10 single point (12 atoms, 196 k-points, spin-polarised, cell with vacuum): 4.0 min on 4 vCPUs (Intel Xeon 6975P-C).", "r²SCAN+rVV10 single point (6 atoms, 1,372 k-points, spin-polarised): 13 s on 16 vCPUs (AMD EPYC).", "Together these used 52 vCPU-minutes."]}}